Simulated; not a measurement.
{"formula": "LiZn2ReN4", "space_group": "Pmn2_1", "property": "Bader charges", "method": {"name": "r²SCAN, with Bader's analysis of the density", "program": "our DFT code", "known_error": "In our tests on over 100 crystals, our DFT code's and VASP's mean charges of an element differed by 0.01 e in the median, and by about 0.3 e at most, in perchlorates, where our DFT code's match a calculation with all the electrons."}, "notes": ["A Bader charge is not an oxidation state: in a salt it's usually smaller, and in an alloy it also counts how the atoms share the space.", "Our own script averages the atoms' charges, and gives any maximum of the density on a bond between two like atoms of a non-metal or metalloid to those atoms.", "The values leave out spin–orbit coupling.", "The remaining notes are on the crystal's structure and ground state.", "The gap in r²SCAN is typically 20 to 30% too narrow, by our tests."], "structure": {"cell": {"a": 6.571, "b": 5.559, "c": 5.28}, "sites": [["Li", "2a", 0, 0.1633, 0], ["Zn", "4b", 0.2468, 0.3295, 0.4922], ["Re", "2a", 0, 0.8252, 0.4927], ["N", "2a", 0, 0.1375, 0.5965], ["N", "2a", 0, 0.8102, 0.1503], ["N", "4b", 0.2258, 0.6739, 0.6105]], "relaxed_in": "r²SCAN", "starting_structure": "a calculated one from the Alexandria database"}, "values": {"mean_charges_e": {"Li": 0.89, "Zn": 1.19, "Re": 2.34, "N": -1.4}, "mean_basin_volumes_Å3": {"Li": 3.3, "Zn": 10.7, "Re": 12.1, "N": 14.9}}, "ground_state": {"method": "r²SCAN", "program": "our DFT code", "energy_above_hull_meV_per_atom": 0, "magnetic_order": "none"}, "run_times": {"this_property": ["Our DFT code, r²SCAN single point with Bader charges (16 atoms, 200 k-points): 48 s on 4 vCPUs (Intel Xeon)."]}}